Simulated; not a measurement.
{"formula": "Cs2RbGaBr4", "space_group": "Imma", "property": "relaxed structure and formation energy", "method": {"name": "r²SCAN+rVV10", "program": "dft"}, "notes": ["A learned potential took the relaxation's first steps, and DFT finished it. No distortion of lower symmetry was looked for, except any that an order of spins or orbitals brings, so the crystal may be unstable against one.", "The hull is built from a list of measured and predicted phases of these elements, in the same method. Most of those were relaxed by a learned potential and then loosely by DFT, which in a few left the potential's cell as it was.", "A label such as Cs1 counts that element's sites, in the structure's order.", "The formation energy is relative to bcc Cs, bcc Rb, α-Ga and solid Br₂.", "Our list of phases has no other structure of this formula, so none was compared.", "The gap of a halide in r²SCAN+rVV10 is typically 25 to 35% too narrow, by our tests."], "values": {"formation_energy_eV_per_atom": -1.596, "energy_above_hull_meV_per_atom": 117, "cohesive_energy_eV_per_atom": 3.01, "band_gap_eV": 3.58, "gap_is_direct": true, "least_direct_gap_eV": 3.58, "density_g_per_cm3": 3.79, "volume_Å3_per_atom": 40.58, "magnetic_order": "none", "dimensions_of_bonding": 3, "is_polar": false, "nearest_neighbours_Å": {"Ga–Br": 3.22, "Rb–Br": 3.37, "Cs–Br": 3.51}, "neighbours": {"Cs1": "6 Br (4 at 3.62 and 2 at 3.65 Å) [CsBr₆ octahedron, angles 85 to 95°]", "Cs2": "6 Br (2 at 3.51 and 4 at 3.52 Å) [CsBr₆ octahedron, angles 84 to 96°]", "Rb": "6 Br at 3.37 Å [RbBr₆ octahedron, angles 83 to 97°]", "Ga": "6 Br (2 at 3.22 and 4 at 3.26 Å) [GaBr₆ octahedron, angles 83 to 97°]", "Br1": "1 Ga at 3.22 Å, 2 Rb at 3.37 Å and 3 Cs (2 at 3.52 and 1 at 3.65 Å)", "Br2": "2 Ga at 3.26 Å, 1 Rb at 3.37 Å and 3 Cs (1 at 3.51 and 2 at 3.62 Å)"}, "lowest_mixture_of_other_formulas": [{"formula": "CsBr", "space_group": "Pm-3m", "share_of_atoms": 0.375, "formation_energy_eV_per_atom": -2.06, "structure_is_from": "the Materials Project"}, {"formula": "CsGaBr3", "space_group": "P2_1/c", "share_of_atoms": 0.312, "formation_energy_eV_per_atom": -1.422, "structure_is_by_analogy": true}, {"formula": "RbBr", "space_group": "Pm-3m", "share_of_atoms": 0.25, "formation_energy_eV_per_atom": -1.985, "structure_is_from": "the Materials Project"}, {"formula": "Ga", "share_of_atoms": 0.062}], "energy_above_that_mixture_meV_per_atom": 117}, "structure": {"cell": {"a": 9.696, "b": 9.755, "c": 13.728}, "sites": [["Cs", "4a", 0, 0, 0], ["Cs", "4c", 0.25, 0.25, 0.25], ["Rb", "4d", 0.25, 0.25, 0.75], ["Ga", "4b", 0, 0, 0.5], ["Br", "8h", 0, 0.0111, 0.7345], ["Br", "8i", 0.2236, 0.25, 0.5053]], "relaxed_in": "r²SCAN+rVV10", "before_relaxation": {"source": "a calculated one from the Alexandria database", "space_group": "Imma", "cell": {"a": 9.918, "b": 9.975, "c": 14.039}, "sites": [["Cs", "4a", 0, 0, 0], ["Cs", "4c", 0.25, 0.25, 0.25], ["Rb", "4d", 0.25, 0.25, 0.75], ["Ga", "4b", 0, 0, 0.5], ["Br", "8h", 0, 0.0096, 0.7352], ["Br", "8i", 0.2251, 0.25, 0.5045]]}}, "notes_on_the_results": {"notes": ["Through its 6 Br, Ga shares edges with 2 Ga. That count leaves out Cs and Rb.", "The RbBr in the mixture lies 3 meV per atom below its usual form, which is in space group Fm-3m (COD 9009737).", "No moments survive from a start with parallel spins.", "The band gap is direct, at the zone-boundary point k = (0.5, 0, 0.5). Here k is in the reciprocal axes of the conventional cell."], "on_the_method": {"known_error": "On compounds with a large volume per atom in our tests, it missed measured formation enthalpies by 0.06 eV per atom and volumes by 1.7% on average. Its competing phases and elements may have used any of our builds. Put on one zero, their energies agreed within 0.13 meV per atom in nine of ten, but about one magnetic run in fifty ended in another state."}}, "run_times": {"relaxation_and_ground_state": ["The learned potential PET-MAD, first guess at the structure, which DFT may not use (16 atoms): 9 s on 4 vCPUs (AMD EPYC).", "r²SCAN+rVV10 single point (16 atoms, 16 k-points, spin-polarised): 25 s on 4 vCPUs (Intel Xeon).", "r²SCAN+rVV10 relaxation, 2 runs (16 atoms): 5 s (72 k-points, 2 steps) and 11 s (16 k-points, 5 steps) on 16 vCPUs.", "r²SCAN+rVV10 single point with band energies, 4 runs (16 atoms, 16 k-points): from 5 s (bands at 15 k-points) to 17 s (bands at 48 k-points) on 16 vCPUs, summing to 43 s.", "Together these used 18 vCPU-minutes."]}}